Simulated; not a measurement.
{"formula": "Cs4AuH3", "space_group": "Pmmm", "property": "band gap", "method": {"name": "HSE06, without phonons or spin–orbit coupling, but for the values that name the coupling", "program": "dft", "known_error": "In our tests on 150 semiconductors to which it gave 1 to 4 eV, HSE06 missed the measured gap by 0.3 eV on average, and was up to about 1 eV too narrow in ionic ones."}, "notes": ["The change that spin–orbit coupling makes to the gap is from HSE06 made self-consistent with it.", "In our tests on 16 gaps under 4 eV, HSE06 with the coupling was 0.2 eV narrower than measured on average, and it can be 1 eV narrower in an ionic crystal.", "Coordinates of k are in the reciprocal axes of the conventional cell."], "values": {"band_gap_eV": 2.39, "gap_type": "direct", "valence_top_at": "zone-boundary point k = (0.5, 0.5, 0)", "conduction_bottom_at": "zone-boundary point k = (0.5, 0.5, 0)", "least_direct_gap_eV": 2.39, "band_gap_with_spin_orbit_eV": 2.31, "least_direct_gap_with_spin_orbit_eV": 2.31}, "structure": {"cell": {"a": 4.546, "b": 6.68, "c": 9.394}, "sites": [["Cs", "1a", 0, 0, 0], ["Cs", "1c", 0, 0, 0.5], ["Cs", "2t", 0.5, 0.5, 0.2817], ["Au", "1e", 0, 0.5, 0], ["H", "1g", 0, 0.5, 0.5], ["H", "2s", 0.5, 0, 0.2607]], "relaxed_in": "r²SCAN+rVV10", "starting_structure": "a calculated one from the Alexandria database"}, "ground_state": {"method": "r²SCAN+rVV10", "program": "dft", "energy_above_hull_meV_per_atom": 58, "band_gap_eV": 1.77, "band_gap_with_spin_orbit_eV": 1.69, "magnetic_order": "none"}, "run_times": {"this_property": ["HSE06 single point (8 atoms, 32 k-points): 7 s on 16 vCPUs (Intel Xeon).", "HSE06 single point with band energies (8 atoms, 18 k-points, bands at 1 k-point): 10 s on 16 vCPUs (Intel Xeon).", "HSE06+SOC single point with band energies (8 atoms, 18 k-points, bands at 1 k-point): 46 s on 16 vCPUs (Intel Xeon).", "Together these used 17 vCPU-minutes."]}}